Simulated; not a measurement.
{"material": "amorphous Hf₅₆Al₃₅Si₉ oxide", "nominal_atomic_percent": {"Al": 12.39, "Hf": 19.82, "O": 64.6, "Si": 3.19}, "how_its_cells_were_made": "The learned potential PET-MAD-S 1.6 cooled 6 melts of about 98 atoms (starting temperature 4100 to 4400 K) at 91 to 97 K/ps, with its pressure corrected to DFT's, to 45% of their starting temperature, and then to 300 K in a few ps. VASP, in r²SCAN+rVV10 without spin, then relaxed each glass's atoms and volume at 0 K. Springs kept the hot anions from pairing. So fast a quench leaves more disorder than a real glass has, and the composition may really crystallise or unmix.", "cell": "Number 3 of 6. One cell's values scatter about the glass's.", "atoms_in_the_cell": {"Al": 12, "Hf": 19, "O": 62, "Si": 3}, "structure": {"method": "A learned potential's quench, last relaxed in r²SCAN+rVV10 by our DFT code.", "cubic_cell_side_angstrom": 10.509, "positions_angstrom": {"Al": [[7.51, 0.27, 10.35], [9.35, 0.49, 3.49], [9.06, 6.6, 8.43], [9.73, 3.19, 4.05], [9.96, 8.0, 5.74], [1.98, 6.12, 6.5], [4.46, 4.11, 7.42], [0.11, 10.08, 0.91], [5.81, 6.33, 5.27], [0.47, 5.61, 3.79], [0.75, 4.8, 9.38], [0.45, 6.85, 0.68]], "Hf": [[2.87, 7.42, 3.33], [7.43, 3.83, 6.79], [5.42, 5.37, 2.44], [2.65, 9.26, 6.67], [9.26, 0.57, 6.48], [2.96, 4.05, 4.11], [2.75, 4.11, 0.94], [3.04, 1.52, 9.49], [8.84, 3.35, 1.12], [5.67, 2.71, 0.43], [5.88, 1.09, 7.45], [8.41, 6.43, 3.03], [7.62, 8.15, 0.75], [1.69, 0.47, 4.15], [6.92, 9.35, 4.45], [1.62, 3.06, 6.71], [7.03, 8.56, 7.7], [4.6, 10.41, 1.88], [6.51, 2.43, 3.86]], "O": [[3.36, 2.52, 7.68], [5.73, 5.02, 6.38], [0.33, 1.84, 7.72], [8.06, 1.96, 7.22], [3.08, 0.62, 2.83], [6.44, 7.85, 5.8], [4.87, 3.7, 3.62], [4.43, 10.2, 7.0], [9.87, 4.05, 10.22], [0.49, 4.08, 4.95], [10.47, 6.51, 9.39], [7.92, 8.39, 3.0], [5.27, 9.53, 3.5], [8.91, 9.9, 0.57], [2.62, 9.05, 4.56], [9.27, 7.0, 1.23], [1.13, 4.89, 7.58], [9.41, 2.11, 2.55], [1.76, 3.57, 2.59], [9.8, 10.09, 8.14], [7.65, 2.0, 0.08], [5.07, 1.38, 9.44], [3.67, 2.23, 0.77], [3.14, 4.51, 6.17], [1.12, 8.63, 0.46], [8.48, 5.09, 7.74], [7.63, 0.66, 3.81], [1.92, 3.28, 9.71], [9.73, 6.71, 4.53], [7.01, 3.88, 1.88], [9.36, 9.54, 4.98], [5.49, 7.6, 8.48], [5.76, 1.56, 2.09], [6.34, 9.74, 0.73], [7.27, 10.21, 6.35], [3.37, 7.21, 7.0], [8.09, 3.38, 4.79], [1.04, 6.81, 2.5], [3.32, 10.2, 0.12], [2.0, 6.01, 4.66], [1.2, 10.48, 6.05], [2.4, 2.24, 4.98], [4.82, 4.5, 0.64], [0.6, 0.8, 10.25], [4.6, 6.66, 4.08], [4.0, 5.31, 8.64], [6.88, 5.67, 4.01], [6.65, 6.65, 1.55], [9.62, 4.69, 2.84], [2.02, 10.39, 8.42], [10.15, 1.52, 4.78], [1.02, 7.69, 6.49], [3.53, 8.29, 1.61], [7.02, 10.31, 8.74], [1.64, 5.6, 0.25], [5.81, 2.03, 5.61], [3.38, 5.5, 2.41], [5.92, 3.2, 8.04], [0.27, 10.35, 2.66], [7.9, 7.61, 9.36], [8.82, 7.72, 7.05], [3.11, 7.72, 9.5]], "Si": [[4.07, 6.89, 8.47], [2.77, 8.69, 0.21], [0.51, 0.48, 8.66]]}}, "density": {"method": "The volume that VASP's r²SCAN+rVV10 gave after the learned potential's quench.", "known_error": "It was 4% from the measured density (root mean square) in 45 oxide glasses and dense films.", "g_per_cm3": 6.85}, "thermal_conductivity": {"method": "Calculated by the harmonic theory of Allen and Feldman, in r²SCAN+rVV10 without spin, by our plane-wave PAW DFT code. That relaxed the cell's atoms again at its volume, to 0.003 eV/Å, and found its force constants by perturbation theory, at 500 eV and Γ. They were interpolated to 4×4×4 wavevectors, with the long-ranged forces of the Born charges. A mode's diffusivity sums its couplings to the others by the heat flux, and we gave that sum's delta function a Gaussian's standard deviation of 1.3 meV, which is four spacings of the lower half of the modes. The modes have Bose–Einstein statistics, and the structure is frozen at every temperature. Anharmonicity, the long free paths of sound waves, any electrons' heat and a film's interfaces are left out.", "known_error": "It usually reads low, and it failed its check on films. For about 55 bulk oxide glasses at room temperature, it gave a median 0.8 of the measured value, and 0.65 to 1.1 for eight in ten. About a quarter of those were measured as diffusivities, which we multiplied by our own heat capacities. For 19 oxide and nitride films the median was 0.8 too, but that range was 0.5 to 1.6, and it predicted the changes between one laboratory's films no better than assuming none. In–Zn and In–Ga–Zn oxides read 0.45 to 0.75, and no oxide of Hf or Zr could be checked. Other temperatures are nearly unchecked, and the cold values can be much lower still, as Si₃N₄'s was at 100 K.", "at_300_k_w_per_m_k": 0.775, "along_x_y_and_z_at_300_k_w_per_m_k": [0.795, 0.781, 0.749], "by_temperature_w_per_m_k": {"100 K": 0.34, "150 K": 0.492, "200 K": 0.614, "250 K": 0.707, "300 K": 0.775, "400 K": 0.864, "500 K": 0.915, "600 K": 0.946}}, "dielectric_response": {"method": "Perturbation theory in r²SCAN+rVV10 by our DFT code, on a shifted 2×2×2 mesh, with the ions' part from the harmonic modes at Γ. One soft mode can dominate that part in a cell.", "known_error": "These weren't themselves checked against measurements. In 356 oxide cells both constants were a median 2% above those of a method in VASP, whose static constant erred by about 25% against measured oxides. That one was 1.6 to 1.8 times too high for five of nine films with much La or Zr, and only 0.4 to 0.6 of the four highest measured constants, those of Nb₂O₅, SrTa₂O₆, LaLuO₃ and a bismuth borate.", "electronic_dielectric_constant": 3.61, "static_dielectric_constant": 13.0, "mean_born_charges_e": {"Al": 3.02, "Hf": 4.7, "O": -2.19, "Si": 3.44}}, "run_times": ["r²SCAN+rVV10 relaxation, perturbation theory with a field and Allen–Feldman sums in our DFT code (96 atoms): 565 s on 16 vCPUs (AMD EPYC)."]}